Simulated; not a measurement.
{"formula": "PdC10N2H8I2Cl2", "space_group": "P-1", "property": "effective masses", "method": {"name": "r²SCAN+rVV10 without spin–orbit coupling or phonons, as the bare bands' conductivity masses, averaged over each edge's carriers at 300 K", "program": "The DFT code and BoltzTraP2 26.3.1"}, "notes": ["A carrier's mass is the harmonic mean over directions.", "The distance to the next band is the least at one k-point, among the states within 0.1 eV of the edge.", "Spin–orbit coupling on its heavy atoms can change the masses markedly.", "Coordinates of k are in the reciprocal axes of the conventional cell.", "The remaining notes are on the crystal's structure and ground state.", "In a crystal of molecules, the gap in r²SCAN+rVV10 was typically 35 to 45% narrower than by G₀W₀ in our tests."], "caution": "Some of these results are doubtful; see the notes after them.", "structure": {"cell": {"a": 4.101, "b": 8.366, "c": 10.131, "alpha": 90.89, "beta": 97.14, "gamma": 102.23}, "sites": [["N", "2i", 0.0334, 0.1741, 0.8643], ["H", "2i", 0.0978, 0.5118, 0.6106], ["H", "2i", 0.1168, 0.4495, 0.1759], ["H", "2i", 0.1586, 0.6781, 0.0154], ["H", "2i", 0.2151, 0.0333, 0.7334], ["Pd", "1a", 0, 0, 0], ["C", "2i", 0.0375, 0.5616, 0.1983], ["C", "2i", 0.0598, 0.6857, 0.109], ["C", "2i", 0.0785, 0.4157, 0.6814], ["C", "2i", 0.1437, 0.1492, 0.748], ["C", "2i", 0.1648, 0.2682, 0.6536], ["I", "2i", 0.2975, 0.2214, 0.466], ["Cl", "2i", 0.4034, 0.1763, 0.1474]], "relaxed_in": "r²SCAN+rVV10", "starting_structure": "a measured one from the Crystallography Open Database"}, "values": {"electron_mass_mₑ": 2.7, "electron_masses_by_direction_mₑ": {"along c": 0.99, "at 6° from the normal to the bc plane": 13, "at 6° from b": 50}, "electron_density_of_states_mass_mₑ": 6.6, "effective_density_of_conduction_states_at_300_K_per_cm3": 4.2e+20, "conduction_bottom_at": "zone-boundary point k = (0.5, −0.5, 0)", "distance_to_the_next_conduction_band_eV": 0.36, "hole_mass_mₑ": 4.2, "hole_masses_by_direction_mₑ": {"at 5° from a": 1.8, "at 6° from the normal to the ab plane": 7.3, "at 2° from the normal to the ac plane": 32}, "hole_density_of_states_mass_mₑ": 4.8, "effective_density_of_valence_states_at_300_K_per_cm3": 2.6e+20, "valence_top_at": "zone-boundary point k = (0.5, −0.5, 0)", "distance_to_the_next_valence_band_eV": 0.34}, "ground_state": {"method": "r²SCAN+rVV10", "program": "dft", "energy_above_hull_meV_per_atom": 310, "magnetic_order": "none"}, "notes_on_the_results": {"on_the_method": {"known_error": "We have no test on crystals of molecules or on bands as narrow as its holes', whose masses depend strongly on the functional, and whose real carriers often hop as small polarons."}}, "run_times": {"this_property": ["r²SCAN+rVV10 single point with band energies, 5 runs (25 atoms, 36 k-points): from 10 s (bands at 82 k-points) to 32 s (bands at 320 k-points) on 16 vCPUs, summing to 98 s.", "BoltzTraP2, band interpolation and Boltzmann transport (25 atoms, 4 bands, 615 irreducible k-points): 7 s on 4 vCPUs (Intel Xeon).", "Together these used 27 vCPU-minutes."]}}